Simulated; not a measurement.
{"formula": "Cs2CdGe3Se8", "space_group": "P2_12_12_1", "property": "relaxed structure and ground state", "method": {"name": "BLYP", "program": "dft", "in_general": "The crystal is relaxed with density functional theory in a plane-wave PAW code, using BLYP, a GGA functional, with spin. DFT starts from a learned potential's guess (PET-MAD or PET-OMat) where that lies near the starting structure, and from the starting structure too where the guess goes far. A few collinear magnetic orders are tried wherever a moment survives, and the relaxation keeps the starting symmetry unless such an order lowers it. All this is at 0 K, for perfectly ordered crystals, without zero-point energy, spin–orbit coupling, a Hubbard U or long-range dispersion forces."}, "structure": {"cell": {"a": 8.107, "b": 14.781, "c": 18.681}, "sites": [["Cs", "4a", 0.2202, 0.2211, 0.3441], ["Cs", "4a", 0.2449, 0.1266, 0.9397], ["Cd", "4a", 0.0205, -0.0104, 0.646], ["Ge", "4a", 0.0265, 0.5354, 0.3505], ["Ge", "4a", 0.2275, 0.5437, 0.6828], ["Ge", "4a", 0.2393, 0.5449, 0.0232], ["Se", "4a", -0.0093, 0.9344, 0.2563], ["Se", "4a", 0.0125, 0.4264, 0.4526], ["Se", "4a", 0.0046, 0.1063, 0.7595], ["Se", "4a", 0.0121, 0.097, 0.5254], ["Se", "4a", 0.205, 0.3859, 0.6401], ["Se", "4a", 0.2168, 0.1263, 0.1471], ["Se", "4a", 0.2348, 0.3859, 0.0645], ["Se", "4a", 0.2368, 0.3705, 0.8505]], "relaxed_in": "BLYP", "starting_structure": "a measured one from the Crystallography Open Database", "before_relaxation": {"space_group": "P2_12_12_1", "cell": {"a": 7.705, "b": 12.682, "c": 17.821}, "sites": [["Cs", "4a", 0.2319, 0.1877, 0.3469], ["Cs", "4a", 0.2455, 0.1227, 0.9483], ["Cd", "4a", 0.0206, 0.0009, 0.6529], ["Ge", "4a", 0.0205, 0.527, 0.3455], ["Ge", "4a", 0.2355, 0.5508, 0.6759], ["Ge", "4a", 0.2397, 0.5618, 0.0166], ["Se", "4a", 0.002, 0.9136, 0.2626], ["Se", "4a", 0.0029, 0.4026, 0.4477], ["Se", "4a", 0.0079, 0.1244, 0.7716], ["Se", "4a", 0.0149, 0.1254, 0.5337], ["Se", "4a", 0.2187, 0.3691, 0.6398], ["Se", "4a", 0.2219, 0.1349, 0.1502], ["Se", "4a", 0.2316, 0.3803, 0.0514], ["Se", "4a", 0.2381, 0.3667, 0.8421]]}}, "values": {"volume_Å3_per_atom": 39.98, "density_g_per_cm3": 3.64, "formation_energy_eV_per_atom": -0.663, "band_gap_eV": 1.36, "least_direct_gap_eV": 1.36, "magnetic_order": "none"}, "measured": ["The calculation began from the structure of COD 4001810 (Morris et al., Chemistry of Materials, 2013, doi:10.1021/cm401817r)."], "notes_on_the_results": {"notes": ["Relaxed Cs₂CdGe₃Se₈: space group P2_12_12_1, 56 atoms in the primitive cell, 39.98 Å³ per atom, 3.64 g/cm³", "Neighbours: Cs1 has 8 Se at 3.94 to 4.48 Å [2 more Se at 4.91 to 4.98 Å]. Cs2 has 9 Se at 3.88 to 4.49 Å [1 more Se at 5.31 Å]. Cd has 4 Se (2 at 2.73, 1 at 2.74 and 1 at 2.76 Å) [CdSe₄ tetrahedron, angles 101 to 115°]. Ge1, Ge2 and Ge3 have 4 Se at 2.36 to 2.50 Å [GeSe₄ tetrahedron, angles 97 to 117°]. Se1, Se2 and Se5 have 2 Ge at 2.44 to 2.50 Å (83 to 105° apart) and 2 Cs at 4.02 to 4.48 Å. Se3 and Se6 have 1 Ge at 2.36 to 2.39 Å, 1 Cd at 2.73 to 2.74 Å (Ge–Se–Cd 98 to 107°) and 2 Cs at 3.88 to 3.95 Å. Se4 has 1 Ge at 2.36 Å, 1 Cd at 2.76 Å (Ge–Se–Cd 98°) and 3 Cs (1 at 4.17, 1 at 4.20 and 1 at 4.33 Å). Se7 has 2 Ge at 2.46 and 2.47 Å (83° apart) and 3 Cs (1 at 3.98, 1 at 4.14 and 1 at 4.49 Å). Se8 has 1 Ge at 2.37 Å, 1 Cd at 2.73 Å (Ge–Se–Cd 104°) and 1 Cs at 3.97 Å. The shortest Ge–Ge distance is 3.27 Å and Cd–Ge 3.86 Å.", "DFT ends in this structure from a learned potential's guess, which lay near the starting structure.", "Formation energy: −0.663 eV per atom, from bcc Cs (space group Im-3m), hcp Cd (space group P6_3/mmc), Ge (space group Fd-3m) and trigonal Se (space group P3_121).", "Magnetism: no moments survive from a start with parallel spins.", "Band gap (BLYP): 1.36 eV, direct, at Γ."]}, "run_times": {"this_calculation": ["The learned potential PET-MAD, first guess at the structure, which DFT may not use (56 atoms): 22 s on 4 vCPUs (AMD EPYC).", "BLYP single point (56 atoms, 6 k-points, spin-polarised): 52 s on 16 vCPUs (AMD EPYC).", "BLYP relaxation, 3 runs (56 atoms): from 68 s (6 k-points, 9 steps) to 87 s (6 k-points, 6 steps) on 16 vCPUs (AMD EPYC), summing to 3.7 min.", "BLYP single point with band energies, 2 runs (56 atoms, 6 k-points): 2.3 min (bands at 7 k-points) and 4.0 min (bands at 68 k-points) on 16 vCPUs.", "Together these used 2.9 vCPU-hours."]}}